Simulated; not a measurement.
{"material": "amorphous SiO₂/largely crystalline HfO₂ with an oxide layer of 75% Ti and 25% Tb", "family": "dipole layers between amorphous silica and largely crystalline hafnia", "design": {"dopant": "Tb", "codopant": "Ti", "share": 75}, "added_cations_1e14_per_cm2": {"Tb": 1.81, "Ti": 5.44}, "method": "Learned potentials made this structure. NEP89 quenched the two films, and PET-MAD relaxed them, and then, with every mass set to 25 u, melted the middle of the stack at 5000 K, held it at 3200 K for 4.5 ps, cooled it to 1400 K in 9 ps and then to 100 K, and relaxed it. r²SCAN in our DFT code at 500 eV (PAW, Γ point, dipole correction) then relaxed it for up to 12 steps, towards 0.12 eV/Å. Atoms tagged 0 stayed where the potentials put them, and those tagged 2 moved as one body. The undoped stacks' and crystalline oxides' values were calculated beforehand in our DFT code, with the same PAW files. A threshold shift is the vacuum step of a blank, which is the same stack with a layer of HfO₂, less this stack's. The learned potential is poor for open 4f shells, so it melted Y in place of Tb, and only the DFT relaxation tells the two apart. There Tb is trivalent, with its 4f electrons held in the core, so their levels are left out of the gap.", "check_against_measurements": "This method missed its check: for six elements, differences between mean shifts were 0.32 V off, where 0.25 was allowed and predicting no change gives 0.44. That supports a large change's direction, and not its size. The other quantities are unchecked. No measured shift was compared for Tb. Measured with Ti alone, in other stacks: about +0.25 V for 1 nm of its oxide (Maeng et al., Applied Physics Letters 96, 082905, 2010).", "limits": "There is no silicon channel, gate metal or fixed charge, and the layer was put at the interface by hand. The potentials have no explicit long-range electrostatics. PET-MAD's energies favour large dipoles more than r²SCAN's do, so it probably exaggerates differences between layers. The slab's free faces can set its gap. The melt's height is fixed by an assumed volume for each oxide, which the added thickness mostly repeats.", "note": "This is one small glass. Its step scatters from glass to glass by 0.6 to 1.2 V, depending on the layer, so only the mean of many is a prediction. A state's shares are as our DFT code divides it among the atoms, and another division would give other shares.", "caution": "Some of these results are doubtful; see the notes after them.", "zero_of_the_shifts": "The blank only adds HfO₂ to HfO₂, which should shift nothing, yet its vacuum step lies 0.26 ± 0.05 V from that of the stack with no layer, for an unknown cause. So the zero of these shifts is unsure by about that much, and those from the blank were mostly more negative than the measured ones. This layer's mean shift is negative from the blank and positive from the stack with no layer, so the calculation doesn't show which way it moves a threshold.", "threshold_shift_of_all_cells_V": {"mean": -0.127, "standard_error": 0.06, "cells": 128, "mean_from_the_stack_with_no_layer": 0.138}, "r2SCAN": {"vacuum_step_hafnia_less_silica_eV": -0.925, "slab_gap_eV": 2.988, "highest_filled_state_shares": {"O": 0.95, "Si": 0.02, "Hf": 0.02, "Ti": 0.01, "Tb": 0.01}, "lowest_empty_state_shares": {"O": 0.18, "Si": 0.01, "Hf": 0.01, "Ti": 0.8, "Tb": 0.0}, "threshold_shift_V": -0.933, "largest_force_left_eV_per_angstrom": 0.098, "dopants": {"Tb": {"effective_coordination_number": 5.2, "oxygen_bond_angstrom": 2.264, "share_of_its_oxygens_on_Si": 0.55, "share_of_its_oxygens_on_Hf": 0.36}, "Ti": {"effective_coordination_number": 4.32, "oxygen_bond_angstrom": 1.869, "share_of_its_oxygens_on_Si": 0.41, "share_of_its_oxygens_on_Hf": 0.5}}, "Si_O_Si_bridges": 41, "oxygens_on_one_Si": 14, "O_O_bonds": 0}, "structure_from_the_learned_potentials": {"cell_angstrom": [10.5, 10.5, 29.0], "elements": "O O Si O Si O O O O O Si Si O O O O O O O Si O O Si O O O O O Si O O O O Si O Si O Si O O Si O O O Si O O O Si O Si Si Si Si Si O O O O O O O O O Si Si Si Si O Si O Si Hf O O O Hf Hf O O O O O O Hf Hf O O O O O O O O O O O O O O O Hf Hf O O Hf Hf O O Hf Hf O O O Hf O O Hf Hf Hf O Hf O O O O O Hf O O Hf Hf O Hf O O O O Hf Hf O O Hf Hf Ti Ti O O Ti O Ti O O O Ti Ti O O O O Tb O O O O O Tb", "tags": "00010011011110000011101100110101000001010110010010111111110011111000000011221221212122212111122122222211211112222122112211212112221121111212111211111111111111111111111", "positions_angstrom": [[3.497, 2.172, 6.263], [4.709, 10.22, 8.59], [0.591, 2.062, 8.625], [7.454, 2.581, 9.375], [2.102, 1.363, 6.273], [1.678, 7.81, 5.166], [0.798, 2.105, 10.229], [2.926, 3.419, 11.245], [9.574, 1.588, 8.282], [8.845, 0.563, 10.486], [6.776, 3.998, 9.781], [3.683, 4.902, 14.515], [5.46, 3.948, 10.743], [1.025, 2.388, 5.608], [9.637, 4.157, 6.356], [4.038, 8.484, 5.818], [7.383, 0.137, 8.232], [5.687, 0.768, 6.423], [4.538, 7.97, 11.083], [4.084, 4.556, 11.371], [10.179, 5.962, 10.293], [10.448, 8.305, 8.898], [4.48, 1.003, 9.583], [7.857, 4.71, 10.759], [1.365, 6.654, 7.546], [8.922, 6.267, 7.977], [8.241, 7.323, 10.324], [2.325, 7.949, 9.812], [2.509, 8.99, 5.924], [4.198, 8.15, 13.931], [2.26, 10.498, 5.398], [3.062, 0.731, 10.241], [4.19, 7.248, 8.194], [8.236, 1.189, 9.1], [9.948, 6.637, 5.631], [6.011, 10.142, 7.565], [7.526, 5.428, 5.936], [3.815, 7.223, 9.824], [5.747, 3.474, 6.338], [4.556, 10.152, 12.487], [4.978, 2.168, 6.878], [0.502, 3.605, 12.49], [6.195, 4.963, 17.812], [4.911, 2.234, 8.521], [9.001, 5.64, 6.485], [8.933, 6.126, 12.747], [5.216, 6.1, 6.298], [1.629, 1.094, 7.822], [8.76, 0.125, 12.06], [0.963, 3.523, 7.985], [3.878, 8.689, 12.437], [9.466, 7.042, 9.264], [5.856, 0.528, 12.208], [1.521, 2.742, 11.587], [8.763, 5.962, 11.169], [3.666, 5.696, 10.28], [4.157, 5.092, 12.902], [1.505, 1.41, 12.589], [6.573, 4.87, 8.391], [2.074, 9.091, 7.476], [9.842, 9.411, 12.241], [5.662, 1.113, 10.717], [9.254, 1.329, 13.075], [3.116, 3.412, 14.674], [4.455, 9.081, 15.252], [6.244, 4.941, 6.784], [4.938, 7.596, 6.826], [1.471, 7.997, 8.471], [6.199, 8.6, 7.098], [1.042, 6.544, 5.947], [1.518, 5.007, 5.663], [0.704, 3.779, 6.383], [9.612, 9.15, 19.614], [1.698, 3.567, 17.477], [6.324, 6.471, 22.019], [9.824, 3.948, 21.829], [7.836, 1.241, 17.959], [8.074, 5.356, 22.311], [8.07, 9.235, 23.765], [8.546, 0.578, 19.966], [6.324, 3.946, 21.828], [6.749, 2.408, 19.126], [2.823, 6.47, 22.021], [0.461, 9.768, 14.755], [4.573, 5.356, 22.311], [1.072, 0.108, 22.297], [8.077, 6.796, 23.831], [9.211, 9.581, 17.561], [9.823, 1.227, 22.011], [8.535, 8.638, 14.895], [8.009, 5.317, 20.173], [4.521, 10.476, 20.154], [4.025, 8.155, 16.478], [4.571, 9.236, 23.769], [4.574, 6.795, 23.834], [1.102, 5.197, 20.166], [6.321, 9.199, 21.816], [4.572, 3.982, 23.78], [9.824, 6.473, 22.009], [4.571, 1.54, 23.826], [9.824, 9.202, 21.814], [6.324, 7.945, 23.402], [4.879, 6.617, 17.403], [5.53, 2.467, 16.103], [2.823, 9.196, 21.815], [6.378, 4.191, 19.701], [10.16, 2.009, 19.986], [10.336, 5.474, 17.288], [2.208, 0.448, 17.666], [1.072, 5.356, 22.31], [9.824, 7.944, 23.396], [1.074, 3.982, 23.782], [1.073, 1.539, 23.828], [0.02, 7.502, 19.227], [2.823, 7.945, 23.402], [2.822, 1.223, 22.01], [7.237, 10.167, 12.299], [1.497, 6.553, 16.582], [9.823, 2.689, 23.409], [6.323, 2.688, 23.408], [4.523, 4.854, 20.11], [10.3, 3.31, 16.922], [8.072, 3.982, 23.784], [0.703, 1.734, 15.592], [2.822, 3.946, 21.826], [2.981, 5.848, 17.896], [10.033, 3.831, 14.849], [4.572, 0.107, 22.296], [1.068, 6.795, 23.832], [6.323, 1.223, 22.013], [0.53, 10.273, 16.71], [2.705, 4.199, 19.307], [8.073, 1.54, 23.83], [2.81, 0.908, 19.504], [8.084, 3.111, 16.824], [5.057, 7.504, 19.152], [0.824, 0.106, 20.119], [1.072, 9.234, 23.768], [9.868, 5.659, 19.313], [8.073, 0.11, 22.296], [1.568, 2.51, 20.015], [4.054, 0.194, 15.37], [6.033, 9.059, 19.657], [2.823, 2.689, 23.406], [7.51, 9.043, 16.452], [0.164, 2.237, 13.806], [4.963, 5.168, 15.566], [6.002, 1.573, 13.444], [5.962, 0.937, 15.16], [9.651, 3.611, 18.941], [10.023, 8.507, 14.013], [3.747, 2.486, 18.695], [2.548, 5.96, 15.012], [1.244, 8.44, 16.894], [9.282, 5.465, 14.438], [6.609, 4.104, 16.233], [6.772, 7.564, 16.972], [6.58, 10.104, 18.019], [7.609, 0.685, 15.955], [7.882, 8.36, 19.895], [1.401, 10.192, 11.133], [6.059, 9.436, 15.212], [10.011, 1.438, 17.918], [7.701, 5.211, 15.204], [2.29, 8.794, 12.333], [10.475, 6.812, 14.869], [3.145, 2.172, 16.401]]}, "structure_after_r2SCAN": {"cell_angstrom": [10.5, 10.5, 29.0], "elements": "O O Si O Si O O O O O Si Si O O O O O O O Si O O Si O O O O O Si O O O O Si O Si O Si O O Si O O O Si O O O Si O Si Si Si Si Si O O O O O O O O O Si Si Si Si O Si O Si Hf O O O Hf Hf O O O O O O Hf Hf O O O O O O O O O O O O O O O Hf Hf O O Hf Hf O O Hf Hf O O O Hf O O Hf Hf Hf O Hf O O O O O Hf O O Hf Hf O Hf O O O O Hf Hf O O Hf Hf Ti Ti O O Ti O Ti O O O Ti Ti O O O O Tb O O O O O Tb", "tags": "00010011011110000011101100110101000001010110010010111111110011111000000011221221212122212111122122222211211112222122112211212112221121111212111211111111111111111111111", "positions_angstrom": [[3.497, 2.172, 6.263], [4.709, 10.22, 8.59], [0.591, 2.062, 8.625], [7.473, 2.587, 9.367], [2.102, 1.363, 6.273], [1.678, 7.81, 5.166], [0.811, 2.06, 10.212], [2.97, 3.347, 11.188], [9.574, 1.588, 8.282], [8.861, 0.513, 10.441], [6.806, 4.001, 9.775], [3.737, 4.758, 14.403], [5.482, 3.935, 10.704], [1.025, 2.388, 5.608], [9.637, 4.157, 6.356], [4.038, 8.484, 5.818], [7.383, 0.137, 8.232], [5.687, 0.768, 6.423], [4.595, 7.86, 11.022], [4.088, 4.511, 11.3], [10.219, 5.935, 10.241], [10.448, 8.305, 8.898], [4.503, 1.001, 9.578], [7.883, 4.698, 10.777], [1.365, 6.654, 7.546], [8.922, 6.267, 7.977], [8.274, 7.295, 10.333], [2.334, 7.923, 9.803], [2.509, 8.99, 5.924], [4.288, 7.976, 13.836], [2.26, 10.498, 5.398], [3.093, 0.744, 10.244], [4.19, 7.248, 8.194], [8.236, 1.189, 9.1], [9.948, 6.637, 5.631], [6.011, 10.142, 7.565], [7.526, 5.428, 5.936], [3.808, 7.158, 9.794], [5.747, 3.474, 6.338], [4.628, 10.031, 12.408], [4.978, 2.168, 6.878], [0.549, 3.503, 12.444], [6.3, 4.715, 17.63], [4.911, 2.234, 8.521], [9.001, 5.64, 6.485], [9.107, 6.119, 12.707], [5.216, 6.1, 6.298], [1.629, 1.094, 7.822], [8.803, -0.038, 11.97], [0.963, 3.523, 7.985], [3.95, 8.569, 12.379], [9.481, 7.036, 9.256], [5.936, 0.393, 12.123], [1.583, 2.658, 11.546], [8.825, 5.935, 11.148], [3.619, 5.627, 10.206], [4.176, 5.063, 12.815], [1.573, 1.312, 12.521], [6.573, 4.87, 8.391], [2.074, 9.091, 7.476], [9.902, 9.259, 12.081], [5.722, 1.059, 10.672], [9.296, 1.139, 13.006], [3.18, 3.263, 14.494], [4.576, 8.887, 15.159], [6.244, 4.941, 6.784], [4.938, 7.596, 6.826], [1.471, 7.997, 8.471], [6.199, 8.6, 7.098], [1.042, 6.544, 5.947], [1.518, 5.007, 5.663], [0.704, 3.779, 6.383], [9.741, 8.818, 19.366], [1.802, 3.337, 17.301], [6.416, 6.102, 21.78], [9.916, 3.579, 21.59], [7.939, 0.968, 17.776], [8.166, 4.987, 22.072], [8.162, 8.866, 23.526], [8.649, 0.249, 19.733], [6.416, 3.578, 21.588], [6.827, 2.097, 18.926], [2.915, 6.102, 21.782], [0.563, 9.525, 14.56], [4.665, 4.988, 22.072], [1.164, -0.261, 22.058], [8.169, 6.427, 23.592], [9.33, 9.292, 17.336], [9.915, 0.859, 21.772], [8.612, 8.422, 14.656], [8.078, 4.988, 19.958], [4.619, 10.138, 19.913], [4.175, 7.972, 16.396], [4.663, 8.867, 23.53], [4.666, 6.426, 23.595], [1.175, 4.878, 19.949], [6.413, 8.83, 21.576], [4.664, 3.613, 23.541], [9.916, 6.104, 21.77], [4.663, 1.171, 23.587], [9.916, 8.833, 21.574], [6.416, 7.577, 23.162], [4.954, 6.351, 17.231], [5.637, 2.25, 15.967], [2.915, 8.828, 21.576], [6.45, 3.877, 19.485], [10.264, 1.702, 19.791], [10.372, 5.194, 17.115], [2.305, 0.233, 17.439], [1.164, 4.987, 22.071], [9.916, 7.575, 23.157], [1.166, 3.613, 23.543], [1.165, 1.171, 23.589], [0.156, 7.177, 18.942], [2.915, 7.576, 23.163], [2.914, 0.854, 21.77], [7.282, 9.976, 12.176], [1.541, 6.348, 16.518], [9.915, 2.32, 23.17], [6.415, 2.32, 23.168], [4.611, 4.555, 19.904], [10.402, 3.063, 16.774], [8.164, 3.613, 23.544], [0.801, 1.529, 15.42], [2.914, 3.578, 21.587], [3.073, 5.604, 17.759], [10.087, 3.626, 14.744], [4.664, -0.262, 22.056], [1.16, 6.426, 23.592], [6.415, 0.854, 21.774], [0.631, 10.041, 16.503], [2.794, 3.907, 19.123], [8.165, 1.171, 23.59], [2.917, 0.605, 19.279], [8.182, 2.878, 16.636], [5.184, 7.19, 18.99], [0.927, -0.227, 19.882], [1.164, 8.866, 23.529], [9.928, 5.359, 19.138], [8.165, -0.259, 22.057], [1.658, 2.19, 19.791], [4.182, -0.008, 15.25], [6.164, 8.75, 19.424], [2.915, 2.32, 23.166], [7.626, 8.777, 16.269], [0.205, 2.073, 13.711], [5.041, 4.969, 15.422], [6.133, 1.428, 13.351], [6.101, 0.724, 15.037], [9.734, 3.315, 18.765], [10.11, 8.262, 13.823], [3.856, 2.204, 18.506], [2.618, 5.805, 14.954], [1.39, 8.251, 16.758], [9.397, 5.288, 14.36], [6.728, 3.869, 16.062], [6.883, 7.302, 16.776], [6.693, 9.833, 17.787], [7.759, 0.459, 15.763], [8.013, 8.03, 19.64], [1.454, 10.089, 11.077], [6.177, 9.221, 15.057], [10.109, 1.163, 17.717], [7.784, 5.024, 15.038], [2.364, 8.69, 12.285], [10.566, 6.632, 14.823], [3.273, 1.957, 16.211]]}, "notes_on_the_results": {"known_limit": "Where our DFT code holds a lanthanide's 4f shell in the core, it uses pslibrary's PAW files with an added f projector. That projector was set by agreement with VASP, so a repeat in VASP isn't wholly independent. "}, "run_times": ["melt and quench of 2 cells with the learned potential PET-MAD, 64 runs (167 atoms): 2,082 to 5,155 s each on 4 vCPUs (AMD EPYC, Intel Xeon).", "r²SCAN relaxation in our DFT code, 128 runs (167 atoms): 120 to 1,335 s each on 16 vCPUs (AMD EPYC, Intel Xeon).", "HSE06 single point in our DFT code, 4 runs (167 atoms): 457 to 1,070 s each on 16 vCPUs (AMD EPYC, Intel Xeon)."]}